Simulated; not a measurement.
{"formula": "Ba3SrZn8", "space_group": "P3m1", "property": "optical response and colour of a metal", "method": {"name": "r²SCAN", "program": "dft", "known_error": "In our tests on 21 metals, its reflectance near 633 nm missed the measured one by 4 percentage points in the median, but by 19 to 28 in copper, TiN and AuAl₂, and in an earlier test by 38 in VN."}, "notes": ["The spectrum is that of independent particles, without local fields or spin–orbit coupling. The free electrons' damping isn't calculated, but taken as 0.1 eV. The transitions between bands are smeared by 0.1 eV, and their lifetimes, which would smooth peaks and dips, are left out.", "A reflectance is a flat surface's at normal incidence, and the colour is that of its mirror reflection in daylight. They and ε are means over polarisations. The film is free-standing and has that mean ε, and the sunlight is AM1.5G. The sphere is far smaller than the wavelength, and a value for a range is a mean over photon energy. The dip is the lowest clear local minimum from 390 to 750 nm, and its place is only rough.", "The lowest plasmon is taken as the first energy at which ε₁ rises through zero with an ε₂ under 2, or under 5 if that zero is sharp. The strongest peak of energy loss can lie far higher. Over 8 eV ε₁ often grazes zero, so the plasmon can be many eV wide, and another zero could have counted. Its energy hasn't been tested against measurement."], "structure": {"cell": {"a": 6.153, "c": 8.914}, "sites": [["Ba", "1a", 0, 0, 0], ["Ba", "1a", 0, 0, 0.4056], ["Ba", "1b", "1/3", "2/3", 0.4966], ["Sr", "1b", "1/3", "2/3", 0.9067], ["Zn", "1c", "2/3", "1/3", 0.4489], ["Zn", "1c", "2/3", "1/3", 0.9497], ["Zn", "3d", 0.5242, 0.4758, 0.1981], ["Zn", "3d", 0.8089, 0.1911, 0.7024]], "relaxed_in": "r²SCAN", "starting_structure": "a calculated one from the Alexandria database"}, "values": {"unscreened_plasma_energy_of_free_electrons_eV": 3.19, "least_unscreened_plasma_energy_over_polarisations_eV": 2.96, "polarisation_of_plasmon_and_onset": "across c", "lowest_plasmon_eV": 10.17, "interband_onset_eV": null, "reflectance_percent": {"450 nm": 57, "550 nm": 58, "633 nm": 57, "650 nm": 57}, "permittivity_at_633_nm": {"ε1": -0.62, "ε2": 19}, "dip_in_reflectance": {"wavelength_nm": 450, "reflectance_percent": 57}, "interband_ε2": {"0.5 eV": 62, "0.75 eV": 46, "1 eV": 46, "1.25 eV": 35, "1.5 eV": 23, "2 eV": 20, "3 eV": 12, "5 eV": 4.0}, "plasmonic_quality_−ε1/ε2_at_633_nm": 0.03, "colour_CIELAB": {"L*": 81, "a*": -2, "b*": 0, "C*": 2}, "sunlight_absorbed_by_an_opaque_piece_percent": 37, "daylight_through_a_10_nm_film_percent": 22, "width_of_hyperbolic_range_eV": 0.0, "absorption_of_a_small_sphere_in_water_um2_per_um3": {"400 to 700 nm": 17, "700 to 1350 nm": 5.2}, "mean_interband_ε2_from_800_to_2500_nm": 41}, "ground_state": {"method": "r²SCAN", "program": "dft", "energy_above_hull_meV_per_atom": 52, "magnetic_order": "none"}, "notes_on_the_results": {"notes": ["The free electrons' plasma energy is 3.19 eV (3.3 across c and 3.0 along c). The plasmon is given for light polarised across c, where the crystal conducts best. That polarisation's ε₁ first rises through zero at 0.69 eV, but with an ε₂ of 46 that is too damped to count as a plasmon. The lowest zero that is sharp, or has little loss, is the plasmon at 10.17 eV.", "For light polarised across c, the ε₂ of the transitions between bands is already over 1 at 0.3 eV, the lowest energy that is looked at, so no onset is given. A clear window, in which it stays under 1 just above the plasmon, is looked for only where the plasmon lies under 5 eV.", "At 633 nm, by axis, ε is −6.2 + 15i across c and 11 + 27i along c. Depending on the polarisation, it reflects 59% across c and 54% along c, a contrast of 5 points.", "The absorption of a small sphere of it in water has no strong, clear peak between 0.5 and 5 eV, but rises to 134 μm² per μm³ by 5 eV. The sphere's plasmon needs ε₁ near −3.5 and a small ε₂.", "From 1.59 eV to 2.08 eV, ε₁ is negative for one polarisation and positive for another, and that is the widest of several such stretches. But to count as hyperbolic it has to be larger in size than ε₂ in both, and no such range is 0.05 eV wide. Within that stretch it comes nearest at 1.83 eV, where ε is −8.1 + 16i across c and 9.3 + 18i along c."]}, "run_times": {"this_property": ["r²SCAN single point with independent-particle optics (12 atoms, 240 k-points, 172 bands, k·p interpolation between the k-points): 90 s on 4 vCPUs (AMD EPYC)."]}}